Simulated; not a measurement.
{"material": "Sc on InGaAs₂(001)", "family": "semiconductors under one contact", "design": {"semiconductor": "InGaAs2", "face": "(001)", "contact": "Sc"}, "name": "Sc on InGaAs₂(001)", "semiconductor": "InGaAs2", "semiconductor_face": "(001)", "contact": "Sc", "contact_structure": "hcp", "contact_space_group": "P6_3/mmc", "spin": "none, so any magnetic order is left out", "terminating_element": null, "segregated_element": null, "method": "Periodic cells of alternating semiconductor and contact, each with two interfaces and its own orientation of the contact, which takes the strain. The learned potential PET-MAD chose each cell's endings and arrangement. Our DFT code then relaxed all but the semiconductor's middle in r²SCAN (PAW, 480 eV). A barrier joins r²SCAN's Fermi level to the bulk's HSE06 band edges through the electrostatic potential in that middle, with spin–orbit coupling in the valence edge. It and the interface energy are means of the cell's two interfaces. The interface energy is against the bulk semiconductor and the strained contact, whose strain energy is the learned potential's, at the chemical potentials given, which are in the middle of any range that is left free, and against the pure element for any added atoms. That with no reservoir has each cell at the potentials that favour it least, of those that the two crystals allow with the difference between the two mixed elements held as given. A relaxation has settled once its forces are under 0.12 eV/Å and the next step promises under 0.03 eV, or once they are under 0.35 eV/Å and two steps have gained under 0.03 eV.", "check_against_measurements": {"summary": "The calculated electron barriers were compared with 84 published values, for cleanly laid metals and a few silicides on 16 semiconductors, and their difference between two semiconductors under one contact was 0.42 eV off (root mean square), or 0.38 eV without two partly finished cases. Diamond, SiC, GaN and ZnO were then set aside, as their barriers had been 0.6 to 1.2 eV off in separate checks of changing the contact, and on the other eleven it was 0.30 eV off, against 0.58 eV for predicting none, with barriers that were 0.16 eV too low on average, and nearly 0.4 eV on ZnS, ZnTe and CdTe. The difference between two contacts on one III–V crystal was worse than predicting none, and so was that between two nitrides or other such compounds on Si or Ge. On Ge, counting a later comparison, six of the seven contacts that were calculated under 0.35 eV measure 0.49 to 0.60. The ordered alloys, InAs, GaSb, AlSb, AlP, BP, BAs, BeTe, CdSe, the polar faces of CdS, compound contacts on any of these but Si and Ge, hole barriers, interface energies and the effect of changing the face are unchecked.", "properties": {"electron barrier": {"bar": "missed, with an error in a change of 0.42 eV, against a bar of 0.40 and 1.50 for predicting no change, once two partly finished cases are counted", "least_change_taken_as_resolved": "0.45 eV"}}, "failed": {"a barrier's change between two contacts on one III–V crystal": "an error in a change of 0.22 eV, against a bar of 0.40 and 0.17 for predicting no change", "a barrier's change between two nitrides or other such compounds on Si or Ge": "an error in a change of 0.36 eV, against a bar of 0.40 and 0.26 for predicting no change"}}, "notes": ["arsenic's chemical potential is against its layers as r²SCAN relaxed them, which lie much further apart than in grey arsenic", "every interface is clean and at 0 K; the search lets the outer 3 to 4 Å of each crystal mix, which for a reactive metal can take up most or all of the contact, as that may be only 11 Å thick", "the search is short and can miss the lowest arrangement, and the barriers have no image lowering or band bending", "the k-mesh is shifted to leave out the zone's centre, so states at a band's very edge aren't sampled; a negative barrier means that the Fermi level lies in the band, and its size is rough", "VASP supplied the band edges' small steps from the k-mesh to the true extrema, and the spin–orbit shift", "the two mixed elements' chemical potentials differ as the energies of formation of InAs and GaAs do, or as nearly as the contact allows", "InGaAs₂ is an ordered crystal, which stands for the alloy with equal parts"], "caution": "Some of these results are doubtful; see the notes after them.", "electron_barrier_eV": -0.32, "hole_barrier_eV": 0.84, "hse06_band_gap_eV": 0.52, "interface_energy_J_per_m2": null, "interface_energy_with_no_reservoir_J_per_m2": null, "values_are": "means over the cells", "cells_without_a_result": 0, "barrier_standard_error_eV": 0.13, "barrier_standard_error_is": "from the difference between a cell's two interfaces", "chemical_potentials_against_the_elements_eV": {"In": -0.36, "Ga": -0.49, "As": -0.36, "Sc": 0.0}, "cells": [{"contact_face": "(10-10)", "contact_strains_percent": [6.7, -6.3], "area_angstrom2": 69.0, "formula": "As38Ga15In16Sc35", "electron_barrier_eV": -0.17, "hole_barrier_eV": 0.69, "interface_energy_J_per_m2": null, "rough_electron_barriers_at_the_semiconductors_upper_and_lower_faces_from_the_field_in_its_middle_eV": [0.06, -0.41], "depth_of_the_deepest_atom_whose_bonding_differs_from_the_bulks_angstrom": 5.8, "k_mesh": [4, 2, 1], "largest_force_eV_per_angstrom": 0.049, "relaxation_settled": true, "thickest_mixed_layer_angstrom": 6.0, "contact_atoms": 35, "contact_atoms_over_3.6_angstrom_from_the_semiconductors": 2, "structure_from_the_learned_potential": {"lattice_angstrom": [[4.154, 4.154, 0.0], [-8.308, 8.308, 0.0], [-1.131, 1.158, 36.22]], "species": ["Sc", "Sc", "Sc", "Sc", "As", "As", "As", "Sc", "Sc", "Sc", "Sc", "As", "Sc", "Sc", "As", "In", "Sc", "In", "In", "As", "As", "As", "Sc", "As", "In", "Ga", "Ga", "Ga", "Ga", "As", "As", "As", "As", "In", "In", "In", "In", "As", "As", "As", "As", "Ga", "Ga", "Ga", "Ga", "As", "As", "As", "As", "In", "In", "In", "In", "As", "As", "As", "As", "Ga", "Ga", "Ga", "Ga", "As", "As", "As", "As", "In", "In", "In", "In", "As", "As", "As", "As", "Ga", "Sc", "Sc", "Sc", "Sc", "Sc", "As", "As", "As", "Sc", "As", "Sc", "As", "Ga", "Sc", "Sc", "Ga", "Sc", "Sc", "Sc", "Sc", "Sc", "Sc", "Sc", "Sc", "Sc", "Sc", "Sc", "Sc", "Sc", "Sc"], "cartesian_positions_angstrom": [[1.929, 2.616, -15.956], [-1.292, 3.614, -15.564], [-4.447, 4.54, -15.51], [-3.245, 9.639, -15.247], [-4.398, 7.105, -14.763], [3.644, 3.18, -13.813], [-3.259, 2.685, -13.868], [-6.248, 8.83, -13.739], [-1.755, 6.27, -14.04], [1.007, 4.17, -13.229], [-0.802, 1.705, -13.134], [-2.023, 8.757, -12.918], [-4.129, 6.442, -12.005], [-3.641, 10.332, -11.494], [-5.86, 8.278, -11.225], [-1.783, 4.287, -11.85], [-0.475, 7.26, -11.292], [1.339, 2.542, -10.785], [2.038, 5.65, -10.346], [-4.88, 5.134, -9.517], [-0.198, 5.98, -8.734], [-4.281, 10.566, -8.784], [-5.904, 7.451, -8.727], [-0.109, 1.928, -8.638], [-2.772, 6.98, -9.362], [0.056, 8.093, -7.435], [-3.793, 8.565, -7.362], [-0.111, -0.028, -7.2], [-0.087, 4.0, -7.322], [-1.902, 8.346, -5.885], [-6.154, 8.272, -5.998], [1.981, 4.14, -5.906], [-2.115, 4.143, -5.964], [-2.077, 6.231, -4.323], [-6.231, 6.231, -4.323], [2.077, 2.077, -4.323], [2.077, 6.231, -4.323], [0.0, 6.231, -2.726], [-4.154, 6.231, -2.726], [-4.154, 10.385, -2.726], [0.0, 2.077, -2.726], [0.0, 8.308, -1.363], [-4.154, 8.308, -1.363], [0.0, 0.0, -1.363], [0.0, 4.154, -1.363], [-2.077, 8.308, 0.0], [-6.231, 8.308, 0.0], [2.077, 4.154, 0.0], [-2.077, 4.154, 0.0], [-2.077, 6.231, 1.597], [-6.231, 6.231, 1.597], [2.077, 2.077, 1.597], [2.077, 6.231, 1.597], [0.0, 6.231, 3.195], [-4.154, 6.231, 3.195], [-4.154, 10.385, 3.195], [0.0, 2.077, 3.195], [0.0, 8.308, 4.557], [-4.154, 8.308, 4.557], [0.0, 0.0, 4.557], [0.0, 4.154, 4.557], [-2.059, 8.384, 5.901], [-6.218, 8.345, 6.018], [2.05, 4.031, 5.954], [-2.085, 4.086, 5.9], [-2.021, 6.248, 7.327], [-2.07, 10.397, 7.566], [1.919, 6.133, 7.445], [1.955, 2.045, 7.74], [-3.871, 6.129, 9.195], [-4.083, 10.54, 9.291], [-0.158, 6.152, 9.18], [-0.426, 1.934, 9.389], [-4.246, 8.376, 10.559], [-2.694, 3.775, 10.291], [0.753, 4.037, 10.516], [-5.961, 5.859, 10.834], [-2.396, 6.683, 11.726], [-0.019, 0.292, 11.583], [-4.319, 4.266, 12.324], [2.125, 2.327, 11.881], [-0.948, 4.454, 12.449], [-4.782, 8.929, 13.309], [-6.892, 6.934, 13.022], [-0.129, 6.394, 14.048], [-3.02, 7.09, 14.373], [-1.47, 1.572, 14.607], [-5.5, 5.285, 14.5], [1.016, 3.347, 14.064], [-5.648, 10.118, 15.791], [-2.298, 4.419, 14.9], [-3.674, 12.143, 15.184], [-4.858, 7.712, 16.467], [-1.823, 7.169, 16.817], [0.166, 2.136, 16.88], [1.208, 6.197, 16.955], [2.788, 3.595, 17.861], [-3.028, 10.097, 17.689], [-1.052, 4.472, 17.906], [-4.047, 5.04, 17.775], [-6.551, 8.906, 19.029], [-3.566, 7.701, 19.37], [-1.308, 1.79, 19.92], [-0.411, 6.874, 19.818]]}, "structure_relaxed_in_r2scan": {"lattice_angstrom": [[4.154, 4.154, 0.0], [-8.308, 8.308, 0.0], [-1.119, 1.123, 36.239]], "species": ["Sc", "Sc", "Sc", "Sc", "As", "As", "As", "Sc", "Sc", "Sc", "Sc", "As", "Sc", "Sc", "As", "In", "Sc", "In", "In", "As", "As", "As", "Sc", "As", "In", "Ga", "Ga", "Ga", "Ga", "As", "As", "As", "As", "In", "In", "In", "In", "As", "As", "As", "As", "Ga", "Ga", "Ga", "Ga", "As", "As", "As", "As", "In", "In", "In", "In", "As", "As", "As", "As", "Ga", "Ga", "Ga", "Ga", "As", "As", "As", "As", "In", "In", "In", "In", "As", "As", "As", "As", "Ga", "Sc", "Sc", "Sc", "Sc", "Sc", "As", "As", "As", "Sc", "As", "Sc", "As", "Ga", "Sc", "Sc", "Ga", "Sc", "Sc", "Sc", "Sc", "Sc", "Sc", "Sc", "Sc", "Sc", "Sc", "Sc", "Sc", "Sc", "Sc"], "cartesian_positions_angstrom": [[1.889, 2.648, -15.961], [-1.295, 3.643, -15.549], [-4.456, 4.517, -15.442], [-3.291, 9.653, -15.282], [-4.447, 7.111, -14.738], [3.616, 3.164, -13.783], [-3.299, 2.604, -13.871], [-6.286, 8.833, -13.78], [-1.807, 6.273, -14.003], [1.024, 4.165, -13.117], [-0.814, 1.723, -13.166], [-2.039, 8.763, -12.927], [-4.193, 6.427, -11.946], [-3.707, 10.269, -11.454], [-5.981, 8.236, -11.273], [-1.79, 4.326, -11.81], [-0.498, 7.293, -11.316], [1.338, 2.518, -10.757], [2.0, 5.723, -10.38], [-4.886, 5.163, -9.485], [-0.209, 6.005, -8.741], [-4.248, 10.5, -8.752], [-5.904, 7.507, -8.774], [-0.147, 1.946, -8.643], [-2.792, 7.124, -9.42], [0.06, 8.086, -7.438], [-3.782, 8.495, -7.297], [-0.113, -0.028, -7.23], [-0.09, 4.014, -7.336], [-1.871, 8.332, -5.849], [-6.148, 8.281, -5.996], [1.986, 4.138, -5.916], [-2.112, 4.151, -5.951], [-2.077, 6.231, -4.323], [-6.231, 6.231, -4.323], [2.077, 2.077, -4.323], [2.077, 6.231, -4.323], [0.0, 6.231, -2.726], [-4.154, 6.231, -2.726], [-4.154, 10.385, -2.726], [0.0, 2.077, -2.726], [0.0, 8.308, -1.363], [-4.154, 8.308, -1.363], [0.0, 0.0, -1.363], [0.0, 4.154, -1.363], [-2.077, 8.308, 0.0], [-6.231, 8.308, 0.0], [2.077, 4.154, 0.0], [-2.077, 4.154, 0.0], [-2.077, 6.231, 1.597], [-6.231, 6.231, 1.597], [2.077, 2.077, 1.597], [2.077, 6.231, 1.597], [0.0, 6.231, 3.195], [-4.154, 6.231, 3.195], [-4.154, 10.385, 3.195], [0.0, 2.077, 3.195], [0.0, 8.308, 4.557], [-4.154, 8.308, 4.557], [0.0, 0.0, 4.557], [0.0, 4.154, 4.557], [-2.067, 8.423, 5.888], [-6.205, 8.456, 6.003], [2.083, 4.004, 5.887], [-2.094, 4.056, 5.921], [-2.081, 6.266, 7.278], [-2.058, 10.491, 7.543], [1.88, 6.041, 7.479], [1.843, 2.145, 7.902], [-3.899, 6.166, 9.158], [-3.967, 10.567, 9.335], [-0.331, 6.052, 9.151], [-1.125, 1.75, 9.856], [-4.044, 8.37, 10.505], [-2.879, 3.705, 10.305], [0.705, 3.789, 10.231], [-5.899, 5.905, 10.854], [-2.288, 6.675, 11.675], [-0.1, 0.065, 11.553], [-4.321, 4.267, 12.411], [2.05, 2.217, 11.797], [-0.858, 4.471, 12.394], [-4.808, 8.876, 13.197], [-6.884, 6.876, 13.078], [-0.166, 6.355, 14.077], [-3.018, 7.084, 14.355], [-1.469, 1.579, 14.518], [-5.52, 5.24, 14.579], [1.039, 3.319, 13.949], [-5.647, 10.128, 15.703], [-2.331, 4.378, 14.819], [-3.678, 12.18, 15.188], [-4.863, 7.751, 16.493], [-1.86, 7.117, 16.825], [0.2, 2.205, 16.82], [1.235, 6.175, 16.911], [2.768, 3.592, 17.832], [-3.011, 10.081, 17.768], [-1.05, 4.493, 17.944], [-4.059, 4.972, 17.782], [-6.583, 8.895, 19.05], [-3.595, 7.623, 19.383], [-1.302, 1.769, 19.868], [-0.424, 6.891, 19.807]]}}, {"contact_face": "(0001)", "contact_strains_percent": [1.9, -1.9], "area_angstrom2": 86.3, "formula": "As47Ga20In21Sc64", "electron_barrier_eV": -0.5, "hole_barrier_eV": 1.02, "interface_energy_J_per_m2": null, "rough_electron_barriers_at_the_semiconductors_upper_and_lower_faces_from_the_field_in_its_middle_eV": [-0.69, -0.31], "k_mesh": [6, 2, 1], "largest_force_eV_per_angstrom": 0.056, "relaxation_settled": true, "thickest_mixed_layer_angstrom": 3.7, "contact_atoms": 64, "contact_atoms_over_3.6_angstrom_from_the_semiconductors": 27, "structure_from_the_learned_potential": {"lattice_angstrom": [[4.154, 4.154, 0.0], [-12.462, 8.308, 0.0], [-6.859, 2.919, 42.731]], "species": ["Sc", "Sc", "Sc", "Sc", "Sc", "Sc", "Sc", "Sc", "Sc", "As", "As", "As", "As", "As", "As", "Sc", "Sc", "Sc", "Sc", "Sc", "In", "Sc", "Sc", "Sc", "Sc", "In", "In", "In", "In", "In", "As", "As", "As", "As", "As", "Ga", "Ga", "Ga", "Ga", "Ga", "As", "As", "As", "As", "As", "In", "In", "In", "In", "In", "As", "As", "As", "As", "As", "Ga", "Ga", "Ga", "Ga", "Ga", "As", "As", "As", "As", "As", "In", "In", "In", "In", "In", "As", "As", "As", "As", "As", "Ga", "Ga", "Ga", "Ga", "Ga", "As", "As", "As", "As", "As", "In", "In", "In", "In", "In", "As", "As", "As", "As", "As", "Ga", "Ga", "Ga", "Ga", "Ga", "Sc", "Sc", "Sc", "Sc", "Sc", "As", "Sc", "Sc", "Sc", "Sc", "Sc", "As", "As", "As", "As", "As", "Sc", "Sc", "Sc", "Sc", "Sc", "Sc", "Sc", "Sc", "Sc", "Sc", "Sc", "Sc", "Sc", "Sc", "Sc", "Sc", "Sc", "Sc", "Sc", "Sc", "Sc", "Sc", "Sc", "Sc", "Sc", "Sc", "Sc", "Sc", "Sc", "Sc", "Sc", "Sc", "Sc", "Sc", "Sc", "Sc"], "cartesian_positions_angstrom": [[0.897, 5.162, -16.318], [-1.396, 7.375, -16.215], [-0.03, 1.659, -16.121], [-4.554, 6.522, -16.063], [-9.375, 11.15, -15.987], [-7.889, 5.569, -15.929], [-10.215, 7.864, -15.893], [-6.904, 8.729, -15.877], [-2.19, 4.048, -15.416], [0.658, 3.364, -14.333], [-4.583, 4.79, -14.1], [-0.138, 6.244, -14.03], [-8.043, 12.143, -13.757], [-4.496, 8.406, -13.67], [-8.354, 8.129, -13.615], [-1.878, 1.172, -13.323], [-2.689, 6.549, -13.279], [-10.231, 9.886, -13.19], [-6.43, 6.4, -13.151], [-6.224, 10.306, -13.071], [-1.184, 3.859, -12.173], [-4.114, 3.706, -11.669], [-12.132, 8.348, -10.898], [-4.274, 8.115, -10.89], [-8.423, 8.277, -10.778], [1.955, 2.578, -10.476], [-6.186, 5.875, -10.375], [-2.117, 6.063, -10.422], [-2.181, 1.562, -10.344], [-6.219, 10.229, -10.2], [-0.025, 1.997, -8.753], [-8.416, 10.385, -8.708], [-0.057, 6.285, -8.76], [-8.229, 6.244, -8.645], [-4.154, 6.298, -8.679], [-8.299, 8.339, -7.233], [-4.131, 4.174, -7.307], [-4.137, 8.333, -7.224], [0.02, 0.004, -7.258], [-0.011, 4.149, -7.368], [-10.379, 8.298, -5.919], [-6.197, 4.159, -5.933], [-6.223, 8.318, -5.919], [2.06, 4.149, -5.968], [-2.058, 4.155, -5.959], [-6.231, 10.385, -4.323], [-2.077, 6.231, -4.323], [-6.231, 6.231, -4.323], [-10.385, 10.385, -4.323], [-2.077, 2.077, -4.323], [-8.308, 6.231, -2.726], [0.0, 6.231, -2.726], [-4.154, 6.231, -2.726], [-8.308, 10.385, -2.726], [0.0, 2.077, -2.726], [-8.308, 8.308, -1.363], [-4.154, 4.154, -1.363], [-4.154, 8.308, -1.363], [0.0, 0.0, -1.363], [0.0, 4.154, -1.363], [-10.385, 8.308, 0.0], [-6.231, 4.154, 0.0], [-6.231, 8.308, 0.0], [2.077, 4.154, 0.0], [-2.077, 4.154, 0.0], [-6.231, 10.385, 1.597], [-2.077, 6.231, 1.597], [-6.231, 6.231, 1.597], [-10.385, 10.385, 1.597], [-2.077, 2.077, 1.597], [-8.308, 6.231, 3.195], [0.0, 6.231, 3.195], [-4.154, 6.231, 3.195], [-8.308, 10.385, 3.195], [0.0, 2.077, 3.195], [-8.308, 8.308, 4.557], [-4.154, 4.154, 4.557], [-4.154, 8.308, 4.557], [0.0, 0.0, 4.557], [0.0, 4.154, 4.557], [-10.386, 8.304, 5.956], [-6.228, 4.14, 5.944], [-6.241, 8.3, 5.969], [2.087, 4.155, 5.972], [-2.079, 4.158, 5.945], [-2.078, 6.228, 7.522], [-2.09, 2.099, 7.525], [-6.221, 6.203, 7.52], [-10.359, 10.368, 7.53], [-6.275, 10.394, 7.528], [0.006, 2.309, 9.198], [-8.322, 5.952, 9.182], [-4.143, 6.122, 9.241], [-0.012, 6.296, 9.244], [-8.315, 10.357, 9.251], [-0.191, 0.208, 10.59], [-8.136, 8.055, 10.565], [-0.065, 4.31, 10.849], [-4.164, 4.134, 10.855], [-4.114, 8.115, 10.835], [-2.087, 6.222, 11.299], [-2.099, 2.173, 11.305], [-6.232, 6.093, 11.293], [-6.226, 9.884, 11.282], [2.045, 2.549, 11.321], [-10.39, 8.292, 11.571], [-8.35, 8.188, 13.421], [0.046, 0.083, 13.447], [0.016, 4.28, 13.517], [-4.143, 4.136, 13.526], [-4.188, 8.205, 13.505], [-2.104, 2.104, 14.042], [-6.224, 6.158, 14.033], [-2.08, 6.262, 14.083], [-6.308, 10.024, 14.068], [2.116, 2.385, 14.11], [-8.293, 10.33, 16.051], [2.0, 4.324, 16.164], [-6.09, 7.987, 16.14], [-0.3, 6.518, 16.206], [-6.715, 4.58, 16.224], [-3.784, 5.826, 16.237], [-9.183, 6.916, 16.218], [-1.433, 3.512, 16.272], [-11.461, 9.486, 16.305], [-4.596, 9.295, 18.772], [-5.572, 6.115, 18.849], [-11.07, 7.48, 18.775], [-7.858, 8.438, 18.766], [-0.915, 1.544, 18.842], [2.34, 2.435, 18.845], [-3.228, 3.828, 18.828], [0.056, 4.729, 18.832], [-2.259, 6.987, 18.856], [-5.986, 7.986, 21.453], [-6.91, 4.729, 21.454], [-8.283, 10.296, 21.451], [-9.206, 7.054, 21.409], [1.878, 4.309, 21.491], [0.949, 1.058, 21.473], [-0.413, 6.587, 21.496], [-1.343, 3.379, 21.505], [-3.664, 5.646, 21.46], [-4.595, 9.389, 24.058], [-5.508, 6.098, 24.0], [-11.027, 7.47, 24.078], [-7.902, 8.395, 24.036], [-0.898, 1.507, 24.175], [2.314, 2.486, 24.077], [-3.223, 3.794, 24.188], [0.017, 4.737, 24.206], [-2.307, 7.001, 24.085]]}, "structure_relaxed_in_r2scan": {"lattice_angstrom": [[4.154, 4.154, 0.0], [-12.462, 8.308, 0.0], [-6.841, 2.877, 42.643]], "species": ["Sc", "Sc", "Sc", "Sc", "Sc", "Sc", "Sc", "Sc", "Sc", "As", "As", "As", "As", "As", "As", "Sc", "Sc", "Sc", "Sc", "Sc", "In", "Sc", "Sc", "Sc", "Sc", "In", "In", "In", "In", "In", "As", "As", "As", "As", "As", "Ga", "Ga", "Ga", "Ga", "Ga", "As", "As", "As", "As", "As", "In", "In", "In", "In", "In", "As", "As", "As", "As", "As", "Ga", "Ga", "Ga", "Ga", "Ga", "As", "As", "As", "As", "As", "In", "In", "In", "In", "In", "As", "As", "As", "As", "As", "Ga", "Ga", "Ga", "Ga", "Ga", "As", "As", "As", "As", "As", "In", "In", "In", "In", "In", "As", "As", "As", "As", "As", "Ga", "Ga", "Ga", "Ga", "Ga", "Sc", "Sc", "Sc", "Sc", "Sc", "As", "Sc", "Sc", "Sc", "Sc", "Sc", "As", "As", "As", "As", "As", "Sc", "Sc", "Sc", "Sc", "Sc", "Sc", "Sc", "Sc", "Sc", "Sc", "Sc", "Sc", "Sc", "Sc", "Sc", "Sc", "Sc", "Sc", "Sc", "Sc", "Sc", "Sc", "Sc", "Sc", "Sc", "Sc", "Sc", "Sc", "Sc", "Sc", "Sc", "Sc", "Sc", "Sc", "Sc", "Sc"], "cartesian_positions_angstrom": [[0.895, 5.198, -16.404], [-1.413, 7.487, -16.201], [-0.074, 1.673, -16.215], [-4.567, 6.596, -16.06], [-9.261, 11.162, -16.028], [-7.938, 5.672, -15.949], [-10.217, 7.923, -15.904], [-6.914, 8.774, -15.896], [-2.183, 4.034, -15.426], [0.858, 3.338, -14.542], [-4.51, 4.843, -14.138], [-0.19, 6.186, -14.149], [-8.036, 12.234, -13.766], [-4.521, 8.449, -13.715], [-8.366, 8.107, -13.648], [-2.003, 1.119, -13.266], [-2.707, 6.572, -13.242], [-10.185, 9.95, -13.142], [-6.393, 6.398, -13.173], [-6.257, 10.36, -13.051], [-0.989, 3.803, -12.205], [-4.072, 3.59, -11.815], [-12.138, 8.352, -10.945], [-4.268, 8.176, -10.921], [-8.404, 8.341, -10.853], [1.909, 2.641, -10.46], [-6.158, 5.924, -10.396], [-2.151, 5.971, -10.432], [-2.218, 1.57, -10.317], [-6.205, 10.281, -10.178], [-0.048, 2.019, -8.702], [-8.423, 10.356, -8.685], [-0.103, 6.236, -8.715], [-8.216, 6.196, -8.614], [-4.147, 6.284, -8.644], [-8.298, 8.301, -7.247], [-4.144, 4.143, -7.311], [-4.136, 8.292, -7.194], [0.021, -0.004, -7.265], [-0.03, 4.15, -7.333], [-10.379, 8.293, -5.909], [-6.192, 4.161, -5.906], [-6.232, 8.315, -5.901], [2.059, 4.147, -5.949], [-2.084, 4.15, -5.932], [-6.231, 10.385, -4.323], [-2.077, 6.231, -4.323], [-6.231, 6.231, -4.323], [-10.385, 10.385, -4.323], [-2.077, 2.077, -4.323], [-8.308, 6.231, -2.726], [0.0, 6.231, -2.726], [-4.154, 6.231, -2.726], [-8.308, 10.385, -2.726], [0.0, 2.077, -2.726], [-8.308, 8.308, -1.363], [-4.154, 4.154, -1.363], [-4.154, 8.308, -1.363], [0.0, 0.0, -1.363], [0.0, 4.154, -1.363], [-10.385, 8.308, 0.0], [-6.231, 4.154, 0.0], [-6.231, 8.308, 0.0], [2.077, 4.154, 0.0], [-2.077, 4.154, 0.0], [-6.231, 10.385, 1.597], [-2.077, 6.231, 1.597], [-6.231, 6.231, 1.597], [-10.385, 10.385, 1.597], [-2.077, 2.077, 1.597], [-8.308, 6.231, 3.195], [0.0, 6.231, 3.195], [-4.154, 6.231, 3.195], [-8.308, 10.385, 3.195], [0.0, 2.077, 3.195], [-8.308, 8.308, 4.557], [-4.154, 4.154, 4.557], [-4.154, 8.308, 4.557], [0.0, 0.0, 4.557], [0.0, 4.154, 4.557], [-10.385, 8.31, 5.929], [-6.229, 4.139, 5.914], [-6.239, 8.315, 5.941], [2.085, 4.145, 5.947], [-2.078, 4.16, 5.917], [-2.07, 6.228, 7.521], [-2.098, 2.092, 7.514], [-6.197, 6.211, 7.5], [-10.362, 10.366, 7.547], [-6.261, 10.403, 7.539], [-0.011, 2.303, 9.185], [-8.289, 5.98, 9.158], [-4.141, 6.126, 9.207], [-0.004, 6.313, 9.215], [-8.305, 10.375, 9.263], [-0.161, 0.246, 10.665], [-8.126, 8.037, 10.632], [-0.007, 4.364, 10.848], [-4.136, 4.141, 10.846], [-4.126, 8.098, 10.818], [-2.066, 6.237, 11.336], [-2.05, 2.256, 11.354], [-6.22, 6.035, 11.305], [-6.177, 9.909, 11.315], [2.027, 2.552, 11.348], [-10.366, 8.307, 11.634], [-8.329, 8.049, 13.455], [0.063, 0.246, 13.482], [0.016, 4.273, 13.509], [-4.131, 4.144, 13.498], [-4.144, 8.212, 13.473], [-2.129, 2.155, 14.073], [-6.144, 6.135, 14.024], [-2.054, 6.275, 14.105], [-6.273, 9.968, 14.084], [2.144, 2.465, 14.125], [-8.281, 10.35, 16.032], [2.06, 4.373, 16.189], [-6.12, 7.966, 16.129], [-0.28, 6.555, 16.223], [-6.709, 4.62, 16.237], [-3.782, 5.851, 16.239], [-9.232, 6.923, 16.303], [-1.424, 3.534, 16.327], [-11.439, 9.568, 16.354], [-4.653, 9.233, 18.795], [-5.662, 6.079, 18.864], [-11.141, 7.472, 18.798], [-7.896, 8.442, 18.778], [-0.963, 1.536, 18.89], [2.302, 2.412, 18.892], [-3.296, 3.805, 18.868], [0.034, 4.704, 18.858], [-2.302, 6.934, 18.866], [-5.987, 7.999, 21.425], [-6.904, 4.735, 21.394], [-8.267, 10.306, 21.422], [-9.195, 7.069, 21.288], [1.894, 4.336, 21.454], [0.964, 1.059, 21.426], [-0.4, 6.601, 21.455], [-1.323, 3.414, 21.47], [-3.666, 5.656, 21.399], [-4.606, 9.4, 23.91], [-5.529, 6.072, 23.873], [-11.058, 7.438, 23.973], [-7.955, 8.383, 23.92], [-0.921, 1.466, 24.065], [2.285, 2.476, 23.958], [-3.261, 3.741, 24.074], [-0.028, 4.712, 24.1], [-2.354, 6.962, 23.955]]}}, {"contact_face": "(0001)", "contact_strains_percent": [5.9, 1.9], "area_angstrom2": 51.8, "formula": "As29Ga11In12Sc33", "electron_barrier_eV": -0.27, "hole_barrier_eV": 0.79, "interface_energy_J_per_m2": null, "rough_electron_barriers_at_the_semiconductors_upper_and_lower_faces_from_the_field_in_its_middle_eV": [-0.52, -0.03], "k_mesh": [6, 4, 1], "largest_force_eV_per_angstrom": 0.06, "relaxation_settled": true, "thickest_mixed_layer_angstrom": 4.7, "contact_atoms": 33, "contact_atoms_over_3.6_angstrom_from_the_semiconductors": 9, "structure_from_the_learned_potential": {"lattice_angstrom": [[4.154, 4.154, 0.0], [-8.308, 4.154, 0.0], [-3.44, 2.429, 39.24]], "species": ["As", "Sc", "Sc", "Sc", "Sc", "Sc", "As", "As", "As", "Sc", "As", "Sc", "Sc", "Sc", "As", "As", "In", "In", "In", "Ga", "Ga", "Ga", "As", "As", "As", "In", "In", "In", "As", "As", "As", "Ga", "Ga", "Ga", "As", "As", "As", "In", "In", "In", "As", "As", "As", "Ga", "Ga", "Ga", "As", "As", "As", "In", "In", "In", "As", "As", "As", "Ga", "Sc", "Sc", "Sc", "Ga", "Sc", "As", "As", "As", "Sc", "Sc", "Sc", "Sc", "Sc", "As", "Sc", "Sc", "Sc", "Sc", "Sc", "Sc", "Sc", "Sc", "Sc", "Sc", "Sc", "Sc", "Sc", "Sc", "Sc"], "cartesian_positions_angstrom": [[-4.46, 2.788, -15.036], [-3.308, 5.5, -14.473], [-6.409, 4.546, -14.503], [-5.442, 7.629, -13.903], [-0.202, 4.409, -14.128], [-2.03, 2.256, -14.083], [0.462, 1.984, -13.103], [-3.24, 7.304, -12.314], [-2.319, 4.386, -12.34], [-4.69, 2.638, -12.111], [1.474, 4.904, -11.92], [-5.654, 5.532, -11.348], [-8.794, 4.341, -10.416], [-0.437, 3.324, -10.926], [-5.026, 3.461, -9.6], [-4.504, 6.399, -8.686], [-2.696, 1.981, -9.125], [1.052, 2.049, -8.786], [-2.078, 5.239, -9.354], [-4.312, 4.293, -7.289], [-0.038, 0.12, -7.265], [0.13, 4.251, -7.517], [-6.297, 4.128, -5.887], [2.063, 4.178, -5.91], [-2.063, 4.157, -6.085], [-2.077, 6.231, -4.323], [2.077, 2.077, -4.323], [-2.077, 2.077, -4.323], [0.0, 6.231, -2.726], [-4.154, 6.231, -2.726], [0.0, 2.077, -2.726], [-4.154, 4.154, -1.363], [0.0, 0.0, -1.363], [0.0, 4.154, -1.363], [-6.231, 4.154, 0.0], [2.077, 4.154, 0.0], [-2.077, 4.154, 0.0], [-2.077, 6.231, 1.597], [2.077, 2.077, 1.597], [-2.077, 2.077, 1.597], [0.0, 6.231, 3.195], [-4.154, 6.231, 3.195], [0.0, 2.077, 3.195], [-4.154, 4.154, 4.557], [0.0, 0.0, 4.557], [0.0, 4.154, 4.557], [-6.233, 4.196, 5.919], [2.065, 4.176, 5.963], [-2.066, 4.052, 5.956], [-2.228, 6.201, 7.374], [2.094, 2.118, 7.542], [-2.056, 2.019, 7.664], [-4.367, 2.278, 9.123], [-4.116, 6.567, 9.163], [0.146, 1.859, 9.416], [-0.819, 4.042, 9.908], [-5.611, 4.767, 10.459], [-2.419, 5.805, 11.08], [-2.708, 2.152, 11.226], [2.842, 3.743, 12.087], [0.296, 2.122, 12.266], [-7.046, 3.795, 12.603], [-3.869, 4.171, 12.458], [-0.355, 4.734, 12.488], [-5.326, 5.753, 13.977], [-5.094, 2.54, 14.261], [1.612, 4.68, 14.368], [-1.995, 3.734, 14.359], [-3.711, 8.153, 15.117], [0.279, 2.44, 15.107], [2.858, 5.691, 17.196], [-6.041, 6.412, 17.023], [-3.802, 3.868, 17.015], [-0.244, 4.666, 17.004], [-2.577, 6.79, 17.34], [1.54, 4.02, 19.668], [-7.521, 4.883, 19.56], [-0.776, 6.61, 19.772], [-1.768, 3.389, 19.701], [-4.218, 5.709, 19.758], [2.951, 5.436, 22.047], [-6.132, 6.258, 22.217], [-3.608, 3.913, 22.475], [-0.286, 4.761, 22.301], [-2.735, 7.3, 22.228]]}, "structure_relaxed_in_r2scan": {"lattice_angstrom": [[4.154, 4.154, 0.0], [-8.308, 4.154, 0.0], [-3.308, 2.335, 39.196]], "species": ["As", "Sc", "Sc", "Sc", "Sc", "Sc", "As", "As", "As", "Sc", "As", "Sc", "Sc", "Sc", "As", "As", "In", "In", "In", "Ga", "Ga", "Ga", "As", "As", "As", "In", "In", "In", "As", "As", "As", "Ga", "Ga", "Ga", "As", "As", "As", "In", "In", "In", "As", "As", "As", "Ga", "Ga", "Ga", "As", "As", "As", "In", "In", "In", "As", "As", "As", "Ga", "Sc", "Sc", "Sc", "Ga", "Sc", "As", "As", "As", "Sc", "Sc", "Sc", "Sc", "Sc", "As", "Sc", "Sc", "Sc", "Sc", "Sc", "Sc", "Sc", "Sc", "Sc", "Sc", "Sc", "Sc", "Sc", "Sc", "Sc"], "cartesian_positions_angstrom": [[-4.526, 2.776, -15.022], [-3.348, 5.5, -14.458], [-6.513, 4.638, -14.566], [-5.42, 7.625, -13.836], [-0.166, 4.372, -14.107], [-2.011, 2.219, -14.15], [0.44, 1.952, -12.939], [-3.221, 7.322, -12.298], [-2.318, 4.36, -12.366], [-4.703, 2.67, -12.16], [1.486, 4.923, -11.951], [-5.683, 5.543, -11.241], [-8.796, 4.397, -10.392], [-0.421, 3.404, -10.875], [-5.021, 3.4, -9.583], [-4.637, 6.395, -8.661], [-2.659, 2.042, -9.078], [0.941, 2.116, -8.675], [-2.238, 5.238, -9.434], [-4.301, 4.262, -7.273], [-0.049, 0.116, -7.272], [0.131, 4.376, -7.513], [-6.304, 4.124, -5.882], [2.077, 4.179, -5.885], [-2.055, 4.166, -6.069], [-2.077, 6.231, -4.323], [2.077, 2.077, -4.323], [-2.077, 2.077, -4.323], [0.0, 6.231, -2.726], [-4.154, 6.231, -2.726], [0.0, 2.077, -2.726], [-4.154, 4.154, -1.363], [0.0, 0.0, -1.363], [0.0, 4.154, -1.363], [-6.231, 4.154, 0.0], [2.077, 4.154, 0.0], [-2.077, 4.154, 0.0], [-2.077, 6.231, 1.597], [2.077, 2.077, 1.597], [-2.077, 2.077, 1.597], [0.0, 6.231, 3.195], [-4.154, 6.231, 3.195], [0.0, 2.077, 3.195], [-4.154, 4.154, 4.557], [0.0, 0.0, 4.557], [0.0, 4.154, 4.557], [-6.234, 4.194, 5.909], [2.061, 4.199, 5.954], [-2.068, 4.061, 5.938], [-2.23, 6.196, 7.396], [2.084, 2.132, 7.539], [-2.066, 2.052, 7.693], [-4.376, 2.386, 9.119], [-4.129, 6.646, 9.142], [0.122, 1.874, 9.424], [-0.838, 4.086, 9.858], [-5.562, 4.776, 10.435], [-2.462, 5.82, 11.059], [-2.709, 2.101, 11.203], [2.89, 3.708, 12.096], [0.358, 2.17, 12.237], [-7.033, 3.826, 12.573], [-3.834, 4.143, 12.429], [-0.379, 4.714, 12.44], [-5.29, 5.725, 13.975], [-5.093, 2.549, 14.18], [1.552, 4.684, 14.326], [-1.982, 3.749, 14.358], [-3.754, 8.184, 15.076], [0.304, 2.458, 15.12], [2.876, 5.631, 17.227], [-6.032, 6.334, 17.046], [-3.812, 3.786, 17.01], [-0.242, 4.643, 17.012], [-2.618, 6.729, 17.275], [1.546, 3.986, 19.641], [-7.506, 4.825, 19.496], [-0.748, 6.574, 19.688], [-1.743, 3.37, 19.686], [-4.211, 5.683, 19.71], [2.998, 5.39, 21.967], [-6.151, 6.192, 22.144], [-3.538, 3.897, 22.33], [-0.231, 4.801, 22.289], [-2.773, 7.23, 22.136]]}}], "notes_on_the_results": {"why_null": "Values of interface_energy_J_per_m2 and interface_energy_with_no_reservoir_J_per_m2 that aren't known to be sound are left out.", "notes": ["in cells 1, 2 and 3 the two interfaces together are rich in the semiconductor's anions, as the search could choose among a face's endings and add atoms; a real contact with fewer to draw on could have another barrier", "at electron barriers under 0.17 eV the Fermi level is inside r²SCAN's own conduction band, whose electrons may hold the barrier up", "in all of its cells the two crystals have mixed, so the interface isn't abrupt: the barrier there is that of the mixed layer found, and not of the contact's own crystal and face, and the interface energy includes the heat of that reaction, as far as this thin cell and short search let it go", "the search could add or remove atoms at the chemical potentials given, as if from a reservoir", "along (001) this ordered alloy is a stack of pure planes, and the search tried only three of each face's four endings, so which parent compound's layer meets the contact, and a surplus of up to a plane, may come from that limit or from only a slight preference", "the calculated gap is 0.2 to 0.4 eV narrower than the measured one"]}, "run_times": ["structure search with the learned potential PET-MAD, 6 runs (85 to 168 atoms): 316 to 758 s each on 16 vCPUs (AMD EPYC).", "r²SCAN relaxation in our DFT code, 3 runs (85 to 152 atoms): 219 to 364 s each on 16 vCPUs (Intel Xeon).", "r²SCAN single point in our DFT code (104 atoms): 449 s on 16 vCPUs (Intel Xeon).", "r²SCAN single point in our DFT code (152 atoms): 198 s on 60 vCPUs (AMD EPYC).", "r²SCAN single point in our DFT code (85 atoms): 231 s on 16 vCPUs (Intel Xeon)."]}